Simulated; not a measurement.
{"formula": "Hf3Ni7", "space_group": "P-1", "property": "Bader charges", "method": {"name": "r²SCAN, with Bader's analysis of the density", "program": "our DFT code", "known_error": "In our tests on over 100 crystals, our DFT code's and VASP's mean charges of an element differed by 0.01 e in the median, and by about 0.3 e at most, in perchlorates, where our DFT code's match a calculation with all the electrons."}, "notes": ["Sites are numbered by element in the order of the structure's list, and are given only where an element's atoms differ by 0.05 e or more.", "A Bader charge is not an oxidation state: in a salt it's usually smaller, and in an alloy it also counts how the atoms share the space.", "Our own script averages the atoms' charges, and gives any maximum of the density on a bond between two like atoms of a non-metal or metalloid to those atoms.", "Electrons between the atoms, as in an electride, count as an atom's unless the density has a maximum there.", "The values leave out spin–orbit coupling."], "structure": {"cell": {"a": 6.454, "b": 6.528, "c": 7.551, "alpha": 102.69, "beta": 104.51, "gamma": 112.6}, "sites": [["Hf", "2i", -0.0002, 0.2273, 0.3693], ["Hf", "2i", 0.3405, 0.4727, 0.1232], ["Hf", "2i", 0.4021, 0.0457, 0.2796], ["Ni", "1a", 0, 0, 0], ["Ni", "1h", 0.5, 0.5, 0.5], ["Ni", "2i", 0.0538, 0.1992, 0.7647], ["Ni", "2i", 0.1188, 0.6777, 0.9577], ["Ni", "2i", 0.2209, 0.6718, 0.3911], ["Ni", "2i", 0.2709, 0.5622, 0.7162], ["Ni", "2i", 0.3208, 0.1451, 0.5964], ["Ni", "2i", 0.3922, 0.1146, 0.9404]], "relaxed_in": "r²SCAN", "starting_structure": "a calculated one from the Materials Project"}, "values": {"mean_charges_e": {"Hf": 1.59, "Ni": -0.68}, "charges_of_unlike_sites_e": {"Hf1": 1.63, "Hf2": 1.54, "Hf3": 1.6, "Ni1": -0.69, "Ni2": -0.73, "Ni3": -0.55, "Ni4": -0.59, "Ni5": -0.73, "Ni6": -0.68, "Ni7": -0.8, "Ni8": -0.71}, "mean_basin_volumes_Å3": {"Hf": 12.8, "Ni": 13.5}}, "ground_state": {"method": "r²SCAN", "program": "our DFT code", "energy_above_hull_meV_per_atom": 39, "magnetic_order": "none"}, "run_times": {"this_property": ["Our DFT code, r²SCAN single point with Bader charges (20 atoms, 384 k-points): 2.5 min on 16 vCPUs (AMD EPYC)."]}}